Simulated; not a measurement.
{"formula": "CuMgMn3O8", "space_group": "C2/m", "property": "band gap", "method": {"name": "HSE06, without phonons or spin–orbit coupling", "program": "dft", "known_error": "In our tests on 44 magnetic insulators of 3d metals, HSE06 missed the measured gap, mostly an edge of absorption, by 0.7 eV on average, and was usually too wide."}, "notes": ["The least direct gap is taken within one spin.", "Coordinates of k are in the reciprocal axes of the conventional cell.", "The remaining notes are on the crystal's structure and ground state.", "r²SCAN binds monovalent Cu in oxides too weakly against divalent Cu and the metal, by about 0.1 eV for each Cu atom in our test against measurement. So it makes Cu₂O unstable against CuO and Cu, though the real one is stable.", "r²SCAN+U can choose the wrong magnetic order, or give one to a crystal that really has none."], "values": {"band_gap_eV": 2.02, "gap_type": "indirect", "valence_top_at": "Γ", "conduction_bottom_at": "zone-boundary point k = (1, 0, 0)", "least_direct_gap_eV": 2.35, "least_direct_gap_at": "zone-boundary point k = (0.5, 0.5, −0.5)", "sizes_of_the_largest_moments_within_atomic_spheres_μB": {"Mn": 3.4, "Cu": 1.02, "O": 0.21}}, "structure": {"cell": {"a": 10.244, "b": 5.717, "c": 5.675, "beta": 122.13}, "sites": [["Cu", "2a", 0, 0, 0], ["Mg", "2b", 0, 0.5, 0], ["Mn", "2c", 0, 0, 0.5], ["Mn", "4e", 0.25, 0.25, 0], ["O", "4i", 0.2315, 0, 0.2021], ["O", "4i", 0.2647, 0, 0.7956], ["O", "8j", 0.0296, 0.2318, 0.7757]], "relaxed_in": "r²SCAN+U (U = 1.7 eV on Mn)", "starting_structure": "a calculated one from the Materials Project"}, "ground_state": {"method": "r²SCAN+U", "program": "dft", "energy_above_hull_meV_per_atom": 93, "band_gap_eV": 0.76, "magnetic_order": "ferrimagnetic"}, "notes_on_the_results": {"notes": ["Both edges belong to the majority spin.", "The remaining notes are on the crystal's structure and ground state.", "Another structure of this formula, one from the Materials Project in space group Cm, lies 25 meV per atom below the crystal."]}, "run_times": {"this_property": ["HSE06 single point with band energies (13 atoms, 48 k-points, bands at 3 k-points, spin-polarised): 49 s on 16 vCPUs (Intel Xeon)."]}}